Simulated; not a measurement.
{"formula": "HfRu3Al2", "space_group": "P4/mmm", "property": "relaxed structure and formation energy", "method": {"name": "r²SCAN", "program": "dft", "known_error": "On alloys and other crystals with few anions or none in our tests, it missed measured formation enthalpies by 0.05 eV per atom and volumes by 1.5% on average. Its competing phases and elements may have used any of our builds. Put on one zero, their energies agreed within 0.13 meV per atom in nine of ten, but about one magnetic run in fifty ended in another state."}, "notes": ["A learned potential took the relaxation's first steps, and DFT finished it. No distortion of lower symmetry was looked for, except any that an order of spins or orbitals brings, so the crystal may be unstable against one.", "The values with spin–orbit coupling rest on a further run, with no atom moved. All the others leave it out.", "The hull is built from a list of measured and predicted phases of these elements, in the same method. Most of those were relaxed by a learned potential and then loosely by DFT, which in a few left the potential's cell as it was.", "In our tests the cohesive energies of 22 transition metals missed by 0.4 eV per atom on average, and a compound carries its elements' errors in proportion.", "The states at the Fermi level are averaged over about 0.1 eV.", "A label such as Ru1 counts that element's sites, in the structure's order.", "The formation energy is relative to hcp Hf, hcp Ru and fcc Al.", "Our list of phases has no other structure of this formula, so none was compared."], "values": {"formation_energy_eV_per_atom": -0.747, "energy_above_hull_meV_per_atom": 28, "cohesive_energy_eV_per_atom": 6.15, "band_gap_eV": 0.0, "states_at_fermi_level_per_eV_per_atom": 0.64, "unenhanced_sommerfeld_coefficient_mJ_per_K2_per_mol_of_atoms": 1.5, "density_g_per_cm3": 10.21, "volume_Å3_per_atom": 14.53, "magnetic_order": "none", "formation_energy_with_spin_orbit_eV_per_atom": -0.749, "band_gap_with_spin_orbit_eV": 0.0, "states_at_fermi_level_with_spin_orbit_per_eV_per_atom": 0.67, "dimensions_of_bonding": 3, "is_polar": false, "nearest_neighbours_Å": {"Ru–Al": 2.62, "Hf–Ru": 2.73}, "neighbours": {"Hf": "8 Ru at 2.73 Å, 2 Al at 3.10 Å and 4 Hf at 3.10 Å", "Ru1": "8 Al at 2.62 Å and 6 Ru (2 at 2.90 and 4 at 3.10 Å)", "Ru2": "4 Al at 2.64 Å, 4 Hf at 2.73 Å and 5 Ru (1 at 2.90 and 4 at 3.10 Å)", "Al": "8 Ru (4 at 2.62 and 4 at 2.64 Å), 5 Al (1 at 2.87 and 4 at 3.10 Å) and 1 Hf at 3.10 Å"}, "lowest_mixture_of_other_formulas": [{"formula": "HfRu6Al5", "space_group": "Immm", "share_of_atoms": 0.714, "formation_energy_eV_per_atom": -0.744, "structure_is_from": "Alexandria"}, {"formula": "Hf3Ru4Al", "space_group": "R-3m", "share_of_atoms": 0.286, "formation_energy_eV_per_atom": -0.85, "structure_is_by_analogy": true}], "energy_above_that_mixture_meV_per_atom": 28}, "structure": {"cell": {"a": 3.1, "c": 9.066}, "sites": [["Hf", "1a", 0, 0, 0], ["Ru", "1d", 0.5, 0.5, 0.5], ["Ru", "2h", 0.5, 0.5, 0.1797], ["Al", "2g", 0, 0, 0.3419]], "relaxed_in": "r²SCAN", "before_relaxation": {"source": "a calculated one from the Alexandria database", "space_group": "P4/mmm", "cell": {"a": 3.126, "c": 9.086}, "sites": [["Hf", "1a", 0, 0, 0], ["Ru", "1d", 0.5, 0.5, 0.5], ["Ru", "2h", 0.5, 0.5, 0.1786], ["Al", "2g", 0, 0, 0.3416]]}}, "notes_on_the_results": {"notes": ["No lower state came from starting with parallel or opposed spins."]}, "run_times": {"relaxation_and_ground_state": ["The learned potential PET-MAD, first guess at the structure, which DFT may not use (6 atoms): 13 s on 4 vCPUs (AMD EPYC).", "r²SCAN single point, 12 runs: from 6 s (6 atoms, 384 k-points, light settings) to 25 s (12 atoms, 200 k-points, spin-polarised, light settings) on 4 vCPUs (AMD EPYC), summing to 2.6 min.", "r²SCAN relaxation (6 atoms, 432 k-points, 5 steps): 16 s on 4 vCPUs (AMD EPYC).", "r²SCAN relaxation (6 atoms, 968 k-points, 3 steps): 7 s on 16 vCPUs (AMD EPYC).", "r²SCAN single point with band energies (6 atoms, 486 k-points, bands at 234 k-points): 16 s on 4 vCPUs (AMD EPYC).", "r²SCAN single point with density of states (6 atoms, 200 k-points, 1,600-point k-mesh for the density of states): 11 s on 4 vCPUs (AMD EPYC).", "r²SCAN+SOC single point with density of states (6 atoms, 200 k-points, 1,600-point k-mesh for the density of states): 14 s on 16 vCPUs (AMD EPYC).", "Together these used 20 vCPU-minutes."]}}